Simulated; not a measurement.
{"formula": "PrZn2Al2", "space_group": "I4/mmm", "property": "electron–phonon coupling and superconductivity", "method": {"name": "Harmonic phonons and their coupling to the electrons by linear response in r²SCAN, without spin–orbit coupling, and then the isotropic Eliashberg equations, with an assumed μ* of 0.13, the conventional value (arXiv:cond-mat/9604124), which we take at the phonons' root mean square energy", "program": "our DFT code", "known_error": "In our tests on 39 superconductors it gave 0.3 to 5.5 times the measured transition temperature, and typically 1.3 times, on 20 its λ was typically 1.5 times the value inferred from experiment, and a few metals that hardly superconduct, or don't, got transitions of up to 12 K, but no crystal in those tests has 4f moments."}, "notes": ["The mesh of phonons stands for a supercell 12 Å wide. The electrons' smearing of 0.4 eV, with which the phonons were calculated, can hide a weak charge-density wave. For the sums over the Fermi surface, the phonons and their coupling were interpolated onto a much denser mesh.", "The 4f moments of Pr, which would break the pairs and could remove any transition, are left out.", "A transition temperature of zero means that none was found down to 0.1 K.", "The remaining notes are on the crystal's structure and ground state.", "Pr is calculated as trivalent, with its 4f electrons held in the core, so their moment and levels are left out. Its PAW file is pslibrary's, regenerated with an added f projector that was set by agreement with VASP."], "values": {"electron_phonon_coupling_lambda": 0.27, "lambda_by_the_element_that_moves": {"Pr": 0.07, "Zn": 0.12, "Al": 0.08}, "three_lowest_branches_share_of_lambda_percent": 31, "most_strongly_coupled_share_of_the_zone_that_gives_half_of_lambda_percent": 37, "superconducting_temperature_without_4f_moments_K": 0.0, "superconducting_temperature_at_other_mu_star_without_4f_moments_K": {"0.10": 0, "0.16": 0}, "superconducting_temperature_anisotropic_without_4f_moments_K": 0.0, "sommerfeld_coefficient_with_phonon_enhancement_mJ_per_K2_per_mol_of_formula_units": 4.3, "states_of_both_spins_at_fermi_level_per_eV_per_atom": 0.28, "plasma_energy_eV": 4.9, "root_mean_square_fermi_speed_1e6_m_per_s": 0.79, "coupling_weighted_logarithmic_mean_phonon_energy_meV": 17, "coupling_weighted_root_mean_square_phonon_energy_meV": 21, "lambda_times_mean_square_phonon_energy_meV2": 120, "phonon_energy_below_which_half_of_lambda_lies_meV": 15, "highest_phonon_energy_meV": 36}, "structure": {"cell": {"a": 4.201, "c": 10.891}, "sites": [["Pr", "2a", 0, 0, 0], ["Zn", "4e", 0, 0, 0.3878], ["Al", "4d", 0, 0.5, 0.25]], "relaxed_in": "r²SCAN", "starting_structure": "a measured one from the Crystallography Open Database"}, "ground_state": {"method": "r²SCAN", "program": "our DFT code", "energy_above_hull_meV_per_atom": 0, "magnetic_order_without_4f_moments": "none"}, "notes_on_the_results": {"notes": ["With an eighth of the points on the mesh for the Fermi surface, λ comes out within 1%. The full mesh's density of states is within 3% of the converged one. The phonons' own mesh wasn't refined. At q = (0.5, 0, 0.5) in the reciprocal axes of the cell that is given, where a distortion would double the primitive cell, the phonons are merely interpolated, so an instability there could be missed."]}, "run_times": {"this_property": ["Our DFT code, r²SCAN single point, 2 runs (5 atoms): 4 s (128 k-points) and 6 s (864 k-points) on 4 vCPUs (AMD EPYC).", "Our DFT code, r²SCAN relaxation (5 atoms, 400 k-points, 2 steps): 5 s on 4 vCPUs (AMD EPYC).", "Our DFT code, r²SCAN DFPT electron–phonon coupling with its ground state, Boltzmann resistivity and Eliashberg equations (5 atoms, 432 k-points, 16-point q-mesh, 8,192-point fine k- and q-mesh): 35 min on 16 vCPUs (AMD EPYC).", "Together these used 9.5 vCPU-hours."]}}